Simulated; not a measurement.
{"formula": "CdGaSbSe", "space_group": "R3m", "property": "quasiparticle band gap", "method": {"name": "G₀W₀ from r²SCAN, without phonons or spin–orbit coupling, but for the values that name the coupling", "program": "dft", "known_error": "In our tests on 16 semiconductors with heavy atoms, none an oxide, G₀W₀ from r²SCAN missed the measured band gap by 0.2 eV on average without spin–orbit coupling, and by 0.13 with it."}, "notes": ["For the gap with spin–orbit coupling, each band edge is moved as the coupling moves it in r²SCAN.", "The DFT code gives the quasiparticle levels, and our own scripts extrapolate them in plane waves and k-points and interpolate them onto a denser mesh of k-points."], "values": {"band_gap_eV": 1.05, "gap_type": "direct", "valence_top_at": "Γ", "conduction_bottom_at": "Γ", "least_direct_gap_eV": 1.05, "numerical_error_eV": 0.06, "quasiparticle_weight_at_valence_top": 0.77, "quasiparticle_weight_at_conduction_bottom": 0.79, "gap_between_the_same_states_in_r²SCAN_eV": 0.64, "gap_between_the_same_states_with_bare_exchange_eV": 5.3, "band_gap_with_spin_orbit_eV": 0.84, "least_direct_gap_with_spin_orbit_eV": 0.84}, "structure": {"cell": {"a": 4.305, "c": 21.238}, "sites": [["Cd", "3a", 0, 0, 0], ["Ga", "3a", 0, 0, 0.4956], ["Sb", "3a", 0, 0, 0.8692], ["Se", "3a", 0, 0, 0.3799]], "relaxed_in": "r²SCAN+rVV10", "starting_structure": "a guess, made by putting other elements into a structure that a learned potential had relaxed, and scaling its cell"}, "ground_state": {"method": "r²SCAN+rVV10", "program": "dft", "energy_above_hull_meV_per_atom": 13, "band_gap_eV": 0.61, "band_gap_with_spin_orbit_eV": 0.41, "magnetic_order": "none"}, "notes_on_the_results": {"notes": ["G₀W₀ starts from r²SCAN without rVV10, whose gap on this structure is 0.64 eV.", "On 256 k-points, with the screening and the empty bands cut off at 100 eV, G₀W₀'s gap is an unconverged 1.07 eV. Extrapolating the mesh, from 108 and 256 points, changes that by +0.03 eV. Extrapolating the basis, by runs with harder PAW files and cutoffs of up to 400 eV on a coarser mesh, and by a remainder that is fitted to higher cutoffs in small cells, changes it by −0.06 eV. The numerical error is about ±0.06 eV, mostly from the basis."]}, "run_times": {"this_property": ["G₀W₀@r²SCAN quasiparticle energies with their ground state, 5 runs (4 atoms): from 7 s (4 k-points, 290 bands, 100 eV screening cutoff) to 35 s (108 k-points, 290 bands, 100 eV screening cutoff) on 4 vCPUs (AMD EPYC), summing to 98 s.", "G₀W₀@r²SCAN quasiparticle energies with their ground state, 2 runs (4 atoms): 21 s (4 k-points, 2,104 bands, 400 eV screening cutoff) and 37 s (256 k-points, 290 bands, 100 eV screening cutoff) on 16 vCPUs (AMD EPYC).", "r²SCAN+rVV10 single point with band energies, 2 runs (4 atoms, 196 k-points): 6 s (bands at 22 k-points) and 8 s (bands at 23 k-points) on 4 vCPUs (AMD EPYC).", "r²SCAN single point, 2 runs (4 atoms): 6 s (108 k-points) and 8 s (392 k-points) on 4 vCPUs (AMD EPYC).", "r²SCAN single point with band energies, 4 runs (4 atoms, 196 k-points): from 7 s (bands at 21 k-points) to 24 s (bands at 150 k-points) on 4 vCPUs (AMD EPYC), summing to 47 s.", "r²SCAN+SOC single point with band energies (4 atoms, 196 k-points, with a search for the band edges over many further k-points): 10 s on 16 vCPUs (AMD EPYC).", "Together these used 30 vCPU-minutes."]}}